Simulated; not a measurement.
{"series": "Monolayers with O on the site of a cation", "what_changes": "the host", "about": "These values are gathered from the members' own records, and the series may have further members that aren't given here. A pair of members is compared in the methods that have both. The methods disagree on it if two put it in opposite orders, each by more than any stated margin, and it's otherwise too close to tell if one is within that margin. Signs are counted likewise. A percentage is null where the mean size is within the margin. Agreement between methods doesn't show that they're right.", "quantities": [{"quantity": "the neutral defect's formation energy, with every element from its own phase, in eV", "methods_and_checks": ["Plane-wave DFT, of single defects or pairs in free-standing monolayers, in cells of 72 to 252 sites at Γ, with no spin–orbit coupling. Each charge's lowest shape and spin was searched for, and charged cells are corrected to a lone defect. HSE06, r²SCAN+rVV10 and rev-vdW-DF2 are relaxed on their own lattices. The screened hybrid, whose exact exchange follows the sheet's screening, is a single point on HSE06's structure. X_Y is X on a site of Y, v a vacancy, ad an adatom and i an interstitial. The levels missed their lab check, by about 15% of the gap against 12 that were measured on substrates, and ordered those no better than chance. HSE06's type of doping was right in 24 of 26 cases. No formation energy was checked against a measurement."], "members": [{"member": "O_B in h-BN", "note": "At the charge 0 the same atoms were 3.5 eV lower as another defect, in HSE06, which isn't counted. The defect bends or strains the whole cell, so its energies depend on the cell's size, and a substrate would change them.", "HSE06": 8.03, "r²SCAN+rVV10": 7.75, "rev-vdW-DF2": 7.44}, {"member": "O_Sn in SnO", "note": "At the charge 0 the same atoms were 3.7 eV lower as another defect, in HSE06, which isn't counted. The defect bends or strains the whole cell, so its energies depend on the cell's size, and a substrate would change them.", "HSE06": 3.37, "r²SCAN+rVV10": 3.53, "rev-vdW-DF2": 3.46}, {"member": "O_Bi in BiOCl", "HSE06": 6.36, "r²SCAN+rVV10": 6.77, "rev-vdW-DF2": 6.32}], "agreement": {"margin": 0.1, "all methods": {"on_each_member's_sign": {"agree": 3, "disagree": 0}, "on_each_pair's_order": {"agree": 3, "disagree": 0}}, "r²SCAN+rVV10 against HSE06": {"on_each_member's_sign": {"agree": 3, "disagree": 0}, "on_each_pair's_order": {"agree": 3, "disagree": 0}, "mean_difference": 0.0967, "mean_absolute_difference_as_percent_of_the_mean_size": 4.8, "mean_absolute_difference_in_changes_between_members_as_percent_of_their_mean_size": 14.8}, "rev-vdW-DF2 against HSE06": {"on_each_member's_sign": {"agree": 3, "disagree": 0}, "on_each_pair's_order": {"agree": 3, "disagree": 0}, "mean_difference": -0.18, "mean_absolute_difference_as_percent_of_the_mean_size": 4.1, "mean_absolute_difference_in_changes_between_members_as_percent_of_their_mean_size": 14.6}}}, {"quantity": "the (+1/0) level, in eV above the middle of each method's own gap", "methods_and_checks": ["Plane-wave DFT, of single defects or pairs in free-standing monolayers, in cells of 72 to 252 sites at Γ, with no spin–orbit coupling. Each charge's lowest shape and spin was searched for, and charged cells are corrected to a lone defect. HSE06, r²SCAN+rVV10 and rev-vdW-DF2 are relaxed on their own lattices. The screened hybrid, whose exact exchange follows the sheet's screening, is a single point on HSE06's structure. X_Y is X on a site of Y, v a vacancy, ad an adatom and i an interstitial. The levels missed their lab check, by about 15% of the gap against 12 that were measured on substrates, and ordered those no better than chance. HSE06's type of doping was right in 24 of 26 cases. No formation energy was checked against a measurement."], "members": [{"member": "O_B in h-BN", "note": "HSE06's gap is 5.67 eV. At the charge 0 the same atoms were 3.5 eV lower as another defect, in HSE06, which isn't counted.", "HSE06": -2.51, "screened hybrid": -2.47, "r²SCAN+rVV10": -2.84, "rev-vdW-DF2": -2.47}, {"member": "O_Sn in SnO", "note": "HSE06's gap is 3.99 eV. At the charge 0 the same atoms were 3.7 eV lower as another defect, in HSE06, which isn't counted.", "HSE06": -1.77, "screened hybrid": -1.76, "r²SCAN+rVV10": -1.77, "rev-vdW-DF2": -1.71}, {"member": "O_Bi in BiOCl", "note": "HSE06's gap is 3.77 eV. In HSE06 and the screened hybrid the perfect sheet's own level for trapped holes is deeper than this one or within 0.2 eV of it, so in this step the defect holds them little better, if at all. At the charge +1, r²SCAN+rVV10 has another shape or spin than HSE06, and rev-vdW-DF2 starts from that. At the charge +1 the carrier is lower when spread over the cell in r²SCAN+rVV10, where a higher state that holds it is counted. In HSE06 the charge +1 is never the lowest (negative U).", "HSE06": -1.76, "screened hybrid": -1.96, "r²SCAN+rVV10": -1.96}], "agreement": {"margin": 0.1, "all methods": {"on_each_member's_sign": {"agree": 3, "disagree": 0}, "on_each_pair's_order": {"agree": 2, "disagree": 0, "too_close_to_tell": 1}}, "screened hybrid against HSE06": {"on_each_member's_sign": {"agree": 3, "disagree": 0}, "on_each_pair's_order": {"agree": 2, "disagree": 0, "too_close_to_tell": 1}, "mean_difference": -0.05, "mean_absolute_difference_as_percent_of_the_mean_size": 4.1, "mean_absolute_difference_in_changes_between_members_as_percent_of_their_mean_size": 32.0}, "r²SCAN+rVV10 against HSE06": {"on_each_member's_sign": {"agree": 3, "disagree": 0}, "on_each_pair's_order": {"agree": 2, "disagree": 0, "too_close_to_tell": 1}, "mean_difference": -0.177, "mean_absolute_difference_as_percent_of_the_mean_size": 8.8, "mean_absolute_difference_in_changes_between_members_as_percent_of_their_mean_size": 44.0}, "rev-vdW-DF2 against HSE06": {"on_each_member's_sign": {"agree": 2, "disagree": 0}, "on_each_pair's_order": {"agree": 1, "disagree": 0}, "mean_difference": 0.05, "mean_absolute_difference_as_percent_of_the_mean_size": 2.3, "mean_absolute_difference_in_changes_between_members_as_percent_of_their_mean_size": 2.7}}}, {"quantity": "the (0/-1) level, in eV above the middle of each method's own gap", "methods_and_checks": ["Plane-wave DFT, of single defects or pairs in free-standing monolayers, in cells of 72 to 252 sites at Γ, with no spin–orbit coupling. Each charge's lowest shape and spin was searched for, and charged cells are corrected to a lone defect. HSE06, r²SCAN+rVV10 and rev-vdW-DF2 are relaxed on their own lattices. The screened hybrid, whose exact exchange follows the sheet's screening, is a single point on HSE06's structure. X_Y is X on a site of Y, v a vacancy, ad an adatom and i an interstitial. The levels missed their lab check, by about 15% of the gap against 12 that were measured on substrates, and ordered those no better than chance. HSE06's type of doping was right in 24 of 26 cases. No formation energy was checked against a measurement."], "members": [{"member": "O_B in h-BN", "note": "HSE06's gap is 5.67 eV. At the charge 0 the same atoms were 3.5 eV lower as another defect, in HSE06, which isn't counted.", "HSE06": 0.7, "screened hybrid": 1.0, "r²SCAN+rVV10": 0.46, "rev-vdW-DF2": 0.49}, {"member": "O_Sn in SnO", "note": "HSE06's gap is 3.99 eV. At the charge 0 the same atoms were 3.7 eV lower as another defect, in HSE06, which isn't counted.", "HSE06": -0.47, "screened hybrid": -0.61, "r²SCAN+rVV10": -0.61, "rev-vdW-DF2": -0.58}, {"member": "O_Bi in BiOCl", "note": "HSE06's gap is 3.77 eV.", "HSE06": -1.08, "screened hybrid": -1.2, "r²SCAN+rVV10": -1.14, "rev-vdW-DF2": -0.74}], "agreement": {"margin": 0.1, "all methods": {"on_each_member's_sign": {"agree": 3, "disagree": 0}, "on_each_pair's_order": {"agree": 3, "disagree": 0}}, "screened hybrid against HSE06": {"on_each_member's_sign": {"agree": 3, "disagree": 0}, "on_each_pair's_order": {"agree": 3, "disagree": 0}, "mean_difference": 0.0133, "mean_absolute_difference_as_percent_of_the_mean_size": 24.9, "mean_absolute_difference_in_changes_between_members_as_percent_of_their_mean_size": 24.7}, "r²SCAN+rVV10 against HSE06": {"on_each_member's_sign": {"agree": 3, "disagree": 0}, "on_each_pair's_order": {"agree": 3, "disagree": 0}, "mean_difference": -0.147, "mean_absolute_difference_as_percent_of_the_mean_size": 19.6, "mean_absolute_difference_in_changes_between_members_as_percent_of_their_mean_size": 10.1}, "rev-vdW-DF2 against HSE06": {"on_each_member's_sign": {"agree": 3, "disagree": 0}, "on_each_pair's_order": {"agree": 3, "disagree": 0}, "mean_difference": 0.00667, "mean_absolute_difference_as_percent_of_the_mean_size": 29.3, "mean_absolute_difference_in_changes_between_members_as_percent_of_their_mean_size": 30.9}}}]}